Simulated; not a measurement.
{"material": "amorphous Ge₄₂As₁₇Sb₁₀Te₃₁", "family": "selector and phase-change alloys", "design": {"base": "Ge", "second": "As", "second_percent": 17, "third": "Sb", "third_percent": 10, "fourth": "Te", "fourth_percent": 31}, "nominal_atomic_percent": {"As": 17.0, "Ge": 42.0, "Sb": 10.0, "Te": 31.0}, "method": "One cell of this glass, which learned potentials quenched from the melt and DFT then relaxed. One cell's values scatter about the glass's. The melts were cooled under a load, which was chosen to bring six trial glasses near their measured densities. So fast a quench leaves more disorder than a real glass has, and the composition may really crystallise or unmix. The cells were relaxed in r²SCAN+rVV10 at one k-point, without spin, first by VASP and then more tightly by our DFT code, which moved this cell's atoms by up to 0.54 Å. The density, the neighbours, the spectrum and HSE06's levels are our DFT code's, of the cells as it left them. The moduli, the formation energy and any dielectric constant are VASP's, of the cells as VASP had left them. A cell counts as relaxed if no force is over 0.15 eV/Å. A learned potential proposes how the ions follow a strain or a field, and directions in which it slides are pinned. That can leave one cell's modulus a fifth too high. The moduli are Voigt's averages, an upper bound. Neighbours are counted within 0.4 Å of the sum of their covalent radii but not across four-membered rings, and their means are over the atoms. The mean bond length averages each kind of bond's median. The formation energy is from the elements' crystals and molecules, whose runs had their own cutoff and k-meshes, with no correction. The electrons' responses are plain r²SCAN's. The spectrum is our DFT code's, of independent electrons on a 2×2×2 mesh, with the empty bands raised by HSE06's shift. Tauc's line is fitted where α is 100,000 to 400,000 per cm. The index is at 1550 nm, from that spectrum alone. The index leaves out the defects' absorption, below the Tauc gap or under 0.25 eV in r²SCAN. A nearly gapless cell's index can be a fifth from the others'. In plain r²SCAN this cell's gap is 0.41 eV at Γ, but 0.23 eV on the spectrum's mesh, so a gap at Γ overstates its band gap.", "check_against_measurements": {"summary": "Against measurements on chalcogenide films and glasses, this method's mean error, and its root-mean-square error in a change, were: density 3% low and 4% (32 cases, and 1 with no value); Young's modulus 14% low and 20% (32 cases); index 7% high and 11% (18 cases); dielectric constant κ 4% high and 24% (8 cases, and 2 with no value); Tauc gap 22% low and 29% (27 cases). Over amorphous materials of all sorts, they were 1% high and 2% for 50 bond lengths, and 1% high and 13% for 53 coordination numbers. Between like materials the Tauc gap did no better than predicting no change. There were too few cases to judge dielectric constant κ. No formation energy or thermal conductivity was compared. The check didn't have our DFT code's relaxation, spectra and levels, so the errors with those are untested.", "properties": {"density": {"bar": "met", "least_change_taken_as_resolved": "10%"}, "Young's modulus": {"bar": "missed, with an error in a change of 20%, against a bar of 13% and 44% for predicting no change", "least_change_taken_as_resolved": "22%"}, "refractive index": {"bar": "missed, with an error in a change of 11%, against a bar of 3.5% and 22% for predicting no change", "least_change_taken_as_resolved": "13%"}, "mean bond length": {"bar": "missed, with an error in a change of 2.7% among films, against a bar of 2% and 22% for predicting no change", "least_change_taken_as_resolved": "4%"}, "mean coordination number": {"bar": "missed, with an error in a change of 13% (15% among films), against a bar of 10% and 69% for predicting no change", "least_change_taken_as_resolved": "17%"}}, "failed": {"Tauc gap, between like materials": "an error in a change of 29%, against a bar of 9% and 24% for predicting no change"}}, "atoms_in_the_cell": {"As": 16, "Ge": 41, "Sb": 10, "Te": 30}, "density_g_per_cm3": 5.602, "youngs_modulus_gpa": null, "mean_coordination": 3.175, "mean_bond_length_angstrom": 2.62, "formation_energy_ev_per_atom": 0.084, "refractive_index": 5.381, "tauc_gap_ev": null, "bulk_modulus_gpa": null, "shear_modulus_gpa": null, "hse06_gap_between_levels_at_gamma_ev": 0.583, "failures": ["It gave no response to a field. As VASP had left it, its ε∞ was very uneven or far too large, as a level in the gap can make it, and is left out."], "structure_from_the_learned_potential": {"cubic_cell_side_angstrom": 13.948, "positions_angstrom": {"As": [[0.149, 8.561, 1.463], [10.132, 5.947, 0.519], [10.172, 4.104, 4.056], [7.022, 6.357, 3.191], [11.176, 12.051, 1.398], [12.456, 6.956, 12.287], [6.603, 4.395, 6.646], [2.883, 12.289, 5.426], [4.915, 4.33, 10.134], [3.13, 5.013, 2.845], [10.389, 0.769, 6.0], [7.686, 9.299, 9.658], [6.734, 6.589, 5.59], [8.382, 13.468, 6.848], [12.212, 8.521, 8.579], [9.472, 12.416, 10.539]], "Ge": [[12.538, 4.675, 4.175], [2.022, 5.886, 12.659], [11.663, 2.65, 9.03], [1.85, 6.434, 1.21], [4.724, 0.582, 9.496], [3.4, 10.869, 7.396], [10.578, 2.045, 1.421], [5.462, 4.776, 1.923], [9.876, 2.734, 7.397], [13.781, 12.626, 1.439], [0.173, 10.57, 2.972], [5.868, 8.712, 3.13], [9.482, 6.111, 2.874], [7.0, 11.584, 11.044], [0.638, 8.4, 9.384], [0.782, 9.705, 13.262], [8.197, 7.223, 13.473], [12.378, 3.241, 13.413], [9.864, 11.893, 8.126], [4.364, 6.023, 11.804], [5.809, 8.034, 8.793], [11.914, 12.98, 7.003], [6.399, 5.629, 8.755], [9.748, 0.778, 3.582], [11.557, 0.144, 11.908], [9.442, 4.995, 6.369], [0.278, 12.881, 5.694], [10.539, 10.079, 0.036], [11.145, 8.321, 10.778], [3.883, 0.561, 12.889], [11.775, 7.961, 0.528], [0.747, 7.786, 11.778], [13.454, 4.096, 8.129], [8.823, 7.581, 11.019], [4.216, 1.317, 7.084], [3.09, 4.648, 8.546], [5.857, 6.211, 13.819], [1.438, 2.999, 9.289], [4.957, 9.071, 6.737], [5.507, 10.444, 13.346], [10.788, 10.597, 11.592]], "Sb": [[4.213, 7.353, 4.898], [5.46, 13.711, 5.224], [3.139, 13.081, 1.209], [1.616, 0.696, 7.58], [9.164, 9.382, 7.401], [11.878, 6.149, 7.382], [13.094, 7.135, 4.979], [4.014, 3.818, 6.182], [1.968, 2.905, 1.645], [6.063, 2.153, 1.76]], "Te": [[9.696, 13.782, 0.073], [13.788, 2.952, 5.741], [6.283, 0.582, 11.729], [5.823, 12.263, 1.426], [8.42, 3.311, 0.431], [8.72, 5.292, 9.838], [13.479, 4.834, 1.697], [13.367, 10.347, 5.448], [12.765, 0.295, 9.169], [2.04, 6.961, 7.701], [2.377, 0.441, 10.677], [10.472, 2.625, 11.365], [3.868, 3.11, 13.463], [4.231, 8.444, 10.786], [7.064, 10.282, 5.669], [4.372, 8.194, 0.811], [13.204, 11.514, 11.98], [5.505, 12.123, 8.689], [13.793, 0.998, 13.423], [1.365, 10.912, 9.029], [3.562, 1.153, 3.508], [2.813, 10.596, 3.378], [7.923, 1.451, 8.591], [13.52, 0.293, 3.503], [8.13, 9.508, 0.837], [7.404, 1.887, 4.314], [10.656, 8.22, 3.963], [9.639, 12.053, 3.562], [0.335, 4.241, 11.412], [2.837, 11.264, 12.811]]}}, "structure_relaxed_by_dft": {"cubic_cell_side_angstrom": 13.982, "positions_angstrom": {"As": [[0.03, 8.641, 1.44], [10.2, 6.023, 0.52], [10.284, 4.159, 4.098], [7.048, 6.413, 3.207], [10.938, 12.211, 1.284], [12.452, 6.808, 12.217], [6.596, 4.323, 6.586], [3.086, 12.116, 5.732], [4.925, 4.257, 10.131], [3.243, 5.089, 2.754], [10.215, 0.879, 6.122], [7.731, 9.362, 9.692], [6.673, 6.574, 5.595], [8.174, 13.603, 6.935], [12.239, 8.584, 8.602], [9.59, 12.419, 10.453]], "Ge": [[12.652, 4.803, 4.239], [2.064, 5.71, 12.689], [11.82, 2.796, 9.261], [1.84, 6.411, 1.149], [5.1, 0.944, 9.323], [3.642, 10.938, 7.737], [10.219, 1.841, 1.098], [5.581, 4.802, 1.92], [10.059, 2.88, 7.518], [13.338, 13.108, 1.578], [0.117, 10.863, 2.573], [5.865, 8.741, 3.137], [9.532, 6.158, 2.887], [7.149, 12.063, 11.379], [0.663, 8.273, 9.367], [0.782, 9.546, 13.176], [8.241, 7.221, 13.412], [12.2, 2.932, 13.742], [9.799, 11.963, 7.99], [4.395, 5.935, 11.829], [5.921, 7.957, 8.849], [11.804, 13.297, 7.183], [6.445, 5.53, 8.756], [9.867, 0.971, 3.595], [11.228, 13.959, 11.762], [9.511, 5.092, 6.385], [13.758, 13.337, 5.619], [10.502, 10.082, 0.042], [11.209, 8.317, 10.798], [4.212, 0.419, 12.884], [11.828, 7.974, 0.374], [0.738, 7.578, 11.736], [13.657, 4.387, 8.531], [8.884, 7.614, 10.982], [4.256, 1.276, 6.926], [3.055, 4.468, 8.562], [5.926, 6.212, 13.81], [1.499, 2.644, 9.339], [4.941, 9.045, 6.89], [5.567, 10.481, 13.39], [10.861, 10.604, 11.65]], "Sb": [[4.172, 7.37, 4.946], [5.353, 13.57, 5.133], [3.088, 12.905, 1.15], [1.885, 0.005, 7.278], [9.187, 9.374, 7.425], [11.904, 6.209, 7.433], [13.049, 7.308, 5.045], [3.986, 3.786, 6.121], [2.12, 2.922, 1.619], [6.128, 2.135, 1.799]], "Te": [[9.042, 13.669, 13.961], [13.808, 3.227, 5.993], [6.748, 0.752, 12.059], [5.794, 12.185, 1.551], [8.299, 3.508, 0.485], [8.784, 5.29, 9.867], [13.512, 4.833, 1.728], [13.389, 10.785, 5.089], [12.857, 0.361, 9.36], [2.123, 6.861, 7.689], [2.761, 0.375, 10.574], [10.394, 2.531, 11.503], [4.019, 2.99, 13.501], [4.326, 8.363, 10.844], [7.029, 10.28, 5.801], [4.453, 8.205, 0.778], [13.276, 11.5, 12.186], [5.886, 12.348, 8.984], [0.004, 0.88, 13.621], [1.317, 10.791, 8.91], [3.383, 0.981, 3.416], [2.677, 10.629, 2.914], [8.106, 1.542, 8.736], [13.061, 0.832, 3.549], [8.097, 9.455, 0.824], [7.438, 1.988, 4.3], [10.629, 8.335, 3.948], [9.663, 12.238, 3.549], [0.595, 3.732, 11.642], [2.823, 11.149, 12.678]]}}, "structure_as_vasp_had_left_it": {"cubic_cell_side_angstrom": 13.972, "positions_angstrom": {"As": [[0.121, 8.47, 1.339], [10.172, 5.96, 0.487], [10.283, 4.144, 4.086], [7.04, 6.41, 3.182], [11.206, 12.139, 1.395], [12.448, 6.774, 12.128], [6.581, 4.33, 6.564], [3.014, 12.15, 5.751], [4.877, 4.29, 10.103], [3.149, 5.068, 2.753], [10.236, 0.848, 6.108], [7.708, 9.358, 9.666], [6.678, 6.586, 5.572], [8.184, 13.576, 6.901], [12.184, 8.623, 8.55], [9.582, 12.407, 10.488]], "Ge": [[12.652, 4.76, 4.293], [2.038, 5.834, 12.59], [11.756, 2.778, 9.254], [1.688, 6.283, 1.096], [5.089, 0.973, 9.346], [3.632, 10.943, 7.719], [10.309, 1.96, 1.276], [5.526, 4.798, 1.933], [10.039, 2.872, 7.477], [13.864, 13.128, 1.583], [0.074, 10.667, 2.685], [5.87, 8.77, 3.124], [9.533, 6.146, 2.864], [7.128, 11.992, 11.343], [0.635, 8.317, 9.277], [0.794, 9.579, 13.135], [8.235, 7.208, 13.404], [12.153, 3.068, 13.683], [9.781, 11.931, 8.006], [4.409, 5.981, 11.825], [5.887, 7.97, 8.821], [11.812, 13.223, 7.169], [6.419, 5.543, 8.731], [9.773, 0.909, 3.616], [11.309, 13.968, 11.804], [9.493, 5.088, 6.353], [13.767, 13.258, 5.611], [10.548, 10.069, 0.101], [11.175, 8.314, 10.762], [4.183, 0.341, 12.878], [11.843, 7.883, 0.32], [0.704, 7.656, 11.643], [13.601, 4.37, 8.589], [8.853, 7.6, 10.963], [4.246, 1.307, 6.91], [3.017, 4.53, 8.517], [5.903, 6.235, 13.828], [1.485, 2.694, 9.342], [4.922, 9.055, 6.848], [5.588, 10.593, 13.476], [10.815, 10.565, 11.673]], "Sb": [[4.17, 7.361, 4.907], [5.299, 13.555, 5.13], [3.064, 12.908, 1.313], [1.847, 0.098, 7.309], [9.17, 9.339, 7.399], [11.873, 6.208, 7.438], [13.077, 7.277, 5.071], [3.97, 3.818, 6.081], [2.133, 2.896, 1.429], [6.069, 2.108, 1.776]], "Te": [[9.427, 13.683, 0.075], [13.814, 3.187, 6.025], [6.718, 0.626, 12.082], [5.875, 12.214, 1.703], [8.26, 3.422, 0.466], [8.766, 5.279, 9.83], [13.435, 4.769, 1.734], [13.338, 10.653, 5.264], [12.883, 0.392, 9.283], [2.103, 6.916, 7.596], [2.724, 0.383, 10.559], [10.307, 2.481, 11.479], [4.135, 2.969, 13.384], [4.311, 8.415, 10.839], [7.018, 10.292, 5.77], [4.432, 8.251, 0.764], [13.226, 11.492, 12.125], [5.881, 12.359, 8.949], [13.759, 0.888, 13.496], [1.378, 10.836, 9.011], [3.302, 1.165, 3.473], [2.683, 10.602, 3.031], [8.059, 1.545, 8.681], [13.042, 0.752, 3.528], [8.118, 9.438, 0.841], [7.385, 1.954, 4.305], [10.668, 8.32, 3.917], [9.64, 12.183, 3.515], [0.616, 3.799, 11.676], [2.819, 11.248, 12.78]]}}, "notes_on_the_results": {"why_null": "Values of tauc_gap_ev that aren't known to be sound are left out. Values of youngs_modulus_gpa, bulk_modulus_gpa and shear_modulus_gpa that aren't known to be sound are left out."}, "run_times": ["melt and quench on a learned NEP in LAMMPS, and an anneal on PET-MAD-S 1.6, 6 runs (97 to 103 atoms): 799 to 1,281 s each on 4 vCPUs (AMD EPYC, Intel Xeon).", "r²SCAN+rVV10 relaxation in our DFT code, 6 runs (97 to 103 atoms): 90 to 241 s each on 8 vCPUs (AMD EPYC).", "r²SCAN optical spectrum and HSE06 levels in our DFT code, 6 runs (97 to 103 atoms): 103 to 345 s each on 16 vCPUs (AMD EPYC)."]}